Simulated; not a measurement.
{"formula": "Ti4As3", "space_group": "I-43d", "property": "phonon-limited electrical resistivity", "method": {"name": "Harmonic phonons and their coupling to the electrons by linear response in r²SCAN, without spin–orbit coupling, and then the Boltzmann equation, whose result our own script scales to the converged plasma energy", "program": "dft", "known_error": "In our tests it gave 0.35 to 1.6 times the measured resistivities of 37 compounds, and typically 0.85 times."}, "notes": ["The mesh of phonons stands for a supercell 13 Å wide. The electrons' smearing of 0.4 eV, with which the phonons were calculated, can hide a weak charge-density wave. For the sums over the Fermi surface, the phonons and their coupling were interpolated onto a much denser mesh.", "Spin fluctuations are left out, and if they are strong here they would add to the resistivity.", "In our tests on 20 superconductors, λ in r²SCAN was typically 1.5 times the value inferred from experiment."], "caution": "Some of these results are doubtful; see the notes after them.", "values": {"resistivity_300K_microohm_cm": 120, "resistivity_rise_300K_percent_per_K": 0.37, "resistivity_77K_microohm_cm": 15, "resistivity_of_8nm_wire_along_best_of_three_axes_300K_microohm_cm": 140, "current_weighted_mean_free_path_300K_nm": 1.7, "drude_lifetime_300K_fs": 5.9, "electronic_thermal_conductivity_by_wiedemann_franz_300K_W_per_m_K": 6.2, "plasma_energy_eV": 2.6, "root_mean_square_fermi_speed_1e6_m_per_s": 0.23, "states_of_both_spins_at_fermi_level_per_eV_per_atom": 0.81, "electron_phonon_coupling_lambda": 0.77, "transport_electron_phonon_coupling": 0.76, "phonon_energy_below_which_half_of_the_transport_coupling_lies_meV": 21, "phonon_energy_below_which_half_of_the_resistivity_at_77K_lies_meV": 16}, "structure": {"cell": {"a": 7.662}, "sites": [["Ti", "16c", 0.0751, 0.0751, 0.0751], ["As", "12a", 0.375, 0, 0.25]], "relaxed_in": "r²SCAN", "starting_structure": "a calculated one from the Materials Project"}, "ground_state": {"method": "r²SCAN", "program": "dft", "energy_above_hull_meV_per_atom": 39, "magnetic_order": "none"}, "notes_on_the_results": {"notes": ["In μΩ cm, the resistivity is 1207 times the transport coupling, λ_tr, over the square of the plasma energy in eV, times 0.94 for how fully 300 K excites the phonons, and times 0.95 for the rest: the current favours the states that scatter least, and the bands change within kT of the Fermi level. The rise with temperature and the value at 77 K are by Ziman's formula, which at 77 K lay 10 to 80% above the full Boltzmann equation in our tests.", "The mean free path is so short that a real crystal's resistivity would begin to saturate, below the value given. The wire is a square one along an edge of the cubic cell, whose walls scatter every electron diffusely. Wires in other directions may differ: in our two tests on cubic metals, they gave up to 7% more in NiAl, and about twice as much in ReO₃.", "The mean free path isn't scaled to the converged plasma energy, and its convergence with the mesh for the Fermi surface wasn't checked. With an eighth of the points on the mesh for the Fermi surface, the resistivity comes out 1% higher, and the wire's differs by 1%. The density of states on the mesh for the Fermi surface is 4% above the converged one, so λ is probably about as much too high. The figure that is given for the states at the Fermi level is the converged one, and not the mesh's. The phonons' own mesh wasn't refined."]}, "run_times": {"this_property": ["r²SCAN single point, 2 runs (14 atoms): 7 s (4×4×4 k-mesh) and 33 s (8×8×8 k-mesh) on 4 vCPUs (Intel Xeon).", "r²SCAN relaxation (14 atoms, 6×6×6 k-mesh, 2 steps): 7 s on 16 vCPUs (Intel Xeon).", "r²SCAN DFPT electron–phonon coupling with its ground state, Boltzmann resistivity and Eliashberg equations (14 atoms, 6×6×6 k-mesh, 2×2×2 q-mesh, 12×12×12 fine k- and q-mesh): 17 min on 60 vCPUs (Intel Xeon).", "Together these used 17 vCPU-hours."]}}